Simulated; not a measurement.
{"formula": "Rb2Pt3Se4", "space_group": "Fmmm", "property": "refractive index and optical absorption", "method": {"name": "r²SCAN+rVV10 by independent particles, moved to HSE06's gap, without excitons, local fields, phonons or spin–orbit coupling", "program": "dft", "known_error": "In our tests on 54 crystals with direct gaps over 1.2 eV, it missed the refractive index measured below the gap by 3% on average, while Abbe numbers were about a quarter too high, and absorption near the edge was often only half the measured."}, "notes": ["If p, d or f levels of Pt form a band edge, spin–orbit coupling mixes them, which can brighten a weak or forbidden transition, though not one that parity forbids, and can shrink the spread between polarisations.", "The onsets share the error of HSE06's gap. In our tests on nine compounds of Pd, Pt or Ir without moments, none an oxide, fluoride or chloride, HSE06 missed the measured gap by 0.3 eV on average, either way.", "Coordinates of k are in the reciprocal axes of the conventional cell.", "The remaining notes are on the crystal's structure and ground state.", "The gap in r²SCAN+rVV10 is typically 20 to 30% too narrow, by our tests."], "caution": "Some of these results are doubtful; see the notes after them.", "values": {"refractive_index_at_long_wavelengths": 2.68, "electronic_permittivity": 7.18, "refractive_index_at_589_nm": 3.12, "refractive_index_at_589_nm_by_polarisation": {"along a": 2.96, "along b": 3.04, "along c": 3.36}, "birefringence_at_long_wavelengths": 0.036, "birefringence_at_589_nm": 0.404, "abbe_number": null, "onset_of_direct_absorption_at_1_per_μm_eV": 2.05, "onset_above_band_gap_eV": 0.2, "onset_of_direct_absorption_at_10_per_μm_eV": 2.58, "direct_absorption_at_589_nm_per_μm": 2.4, "efficiency_of_an_ideal_solar_cell_0.5_μm_thick_by_direct_absorption_percent": 18.7}, "structure": {"cell": {"a": 6.506, "b": 11.346, "c": 12.998}, "sites": [["Rb", "8i", 0, 0, 0.3568], ["Pt", "4a", 0, 0, 0], ["Pt", "8e", 0.25, 0.25, 0], ["Se", "16m", 0, 0.166, 0.1227]], "relaxed_in": "r²SCAN+rVV10", "starting_structure": "a calculated one, made by putting other elements into a structure from the Materials Project or the Crystallography Open Database and relaxing it with the learned potential PET-OMat"}, "ground_state": {"method": "r²SCAN+rVV10", "program": "dft", "energy_above_hull_meV_per_atom": 15, "magnetic_order": "none"}, "notes_on_the_results": {"notes": ["Every transition is moved up by 0.72 eV, which makes the least direct gap 2.04 eV, as in HSE06. The band gap in HSE06 is 1.86 eV, and without phonons nothing is absorbed between the two.", "The transition across r²SCAN+rVV10's least direct gap, at a point near k = (0, 0.89, 1), is weak: its Kane energy 2|p|²/m is 0.72 eV, as a mean over polarisations (0.00 along a, 0.00 along b and 2.2 along c). The first transition at that point whose mean Kane energy is 1 eV or more lies 1.02 eV higher.", "Some polarisation reaches 1 per μm at 2.04 eV, and at 2.63 eV all of them do, a spread of 0.59 eV. By axis, it is first reached at 2.63 eV along a, 2.27 eV along b and 2.04 eV along c.", "Up to 9 eV, the mean ε₂, smoothed by 0.1 eV, has peaks of 10 at 3.6 eV, 8.9 at 4.2 eV and 6.6 at 5.9 eV.", "Light of 589 nm lies above the direct gap, so the index there is the real part of a complex one, which we haven't tested and which can change fast with the wavelength. The mean index rises by 0.3234 from 656 to 486 nm, for an Abbe number of 6.6, which doesn't count, since the crystal absorbs at or near those wavelengths.", "Sunlight (AM1.5G) offers 18.1 mA/cm² above the band gap of 1.86 eV, of which a film 500 nm thick on a mirror, with no reflection at its front, absorbs 13.1 by direct transitions. With only the radiative loss of a perfect absorber with that gap, a film's efficiency would be 18.7%."]}, "run_times": {"this_property": ["HSE06 single point with band energies (9 atoms, 4×4×4 k-mesh, bands at 5 k-points): 24 s on 16 vCPUs (AMD EPYC).", "r²SCAN+rVV10 single point with independent-particle optics (9 atoms, 96 k-points, 48-point k-mesh for the optics, 127 bands, k·p interpolation between the k-points): 1.9 min on 4 vCPUs (Intel Xeon).", "r²SCAN+rVV10 single point with independent-particle optics (9 atoms, 96 k-points, 1 k-point for the optics, 30 empty bands): 55 s on 4 vCPUs (Intel Xeon).", "Together these used 18 vCPU-minutes."]}}